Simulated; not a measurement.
{"formula": "Mn(H2SO4)2(HSO4)2", "space_group": "P2_1/c", "property": "effective masses", "method": {"name": "r²SCAN+U+rVV10 without spin–orbit coupling or phonons, as the bare bands' conductivity masses, averaged over each edge's carriers at 300 K", "program": "The DFT code and BoltzTraP2 26.3.1"}, "notes": ["A carrier's mass is the harmonic mean over directions.", "The distance to the next band is the least at one k-point, among the states within 0.1 eV of the edge.", "A density-of-states mass is that of one band with both spins which would hold as many carriers.", "The moments are held in their order, which a real crystal may have lost at 300 K. Another order, even of nearly the same energy, can halve or double a heavy mass.", "Values are capped at 50 mₑ. A heavier mass is only rough, and the interpolation's noise can make it far too light.", "These masses can depend strongly on the U, and with the same U two codes differed by a quarter in one of our tests. Real carriers in such a crystal may hop as small polarons, which are left out.", "Coordinates of k are in the reciprocal axes of the conventional cell.", "The remaining notes are on the crystal's structure and ground state.", "In our tests on oxides of divalent Mn or Ni, the gap in r²SCAN with a U was mostly too narrow, by up to 1.8 eV.", "r²SCAN+U+rVV10 can choose the wrong magnetic order, or give one to a crystal that really has none."], "caution": "Some of these results are doubtful; see the notes after them.", "structure": {"cell": {"a": 5.104, "b": 15.274, "c": 7.752, "beta": 104.93}, "sites": [["Mn", "2a", 0, 0, 0], ["H", "4e", 0.1539, 0.2267, 0.7915], ["H", "4e", 0.2745, 0.5254, 0.0875], ["H", "4e", 0.4566, 0.7404, 0.8662], ["S", "4e", 0.1407, 0.6698, 0.2498], ["S", "4e", 0.4173, 0.0858, 0.7497], ["O", "4e", 0.0258, 0.1137, 0.1726], ["O", "4e", 0.0328, 0.2429, 0.3584], ["O", "4e", 0.2855, 0.6302, 0.1335], ["O", "4e", 0.2678, 0.0397, 0.5734], ["O", "4e", 0.3005, 0.0576, 0.8925], ["O", "4e", 0.2947, 0.5661, 0.7144], ["O", "4e", 0.3378, 0.7151, 0.4079], ["O", "4e", 0.36, 0.179, 0.7071]], "relaxed_in": "r²SCAN+U+rVV10 (U = 1.7 eV on Mn)", "starting_structure": "a calculated one from the Materials Project"}, "values": {"electron_mass_mₑ": 0.55, "electron_masses_by_direction_mₑ": {"at 18° from a": 0.53, "along b": 0.55, "at 18° from the normal to the ab plane": 0.57}, "electron_density_of_states_mass_mₑ": 0.35, "effective_density_of_conduction_states_at_300_K_per_cm3": 5.1e+18, "conduction_bottom_at": "Γ", "distance_to_the_next_conduction_band_of_its_spin_eV": 0.52, "distance_to_the_conduction_bottom_of_the_other_spin_eV": 0.19, "hole_mass_mₑ": 6.0, "hole_masses_by_direction_mₑ": {"along a": 2.0, "normal to the ab plane": "over 50", "along b": "over 50"}, "hole_density_of_states_mass_mₑ": 6.7, "effective_density_of_valence_states_at_300_K_per_cm3": 4.3e+20, "valence_top_at": "zone-boundary point k = (0.5, 0.5, −0.5)", "distance_to_the_next_valence_band_of_its_spin_eV": 0.0, "distance_to_the_valence_top_of_the_other_spin_eV": 1.38}, "ground_state": {"method": "r²SCAN+U+rVV10", "program": "dft", "energy_above_hull_meV_per_atom": 0, "magnetic_order": "ferromagnetic", "kind_of_order_is_decided_in_this_method": false}, "notes_on_the_results": {"notes": ["Holes, whose edge lies at the zone-boundary point k = (0.5, 0.5, −0.5): 2.05 mₑ along a, 110 normal to the ab plane and 1600 along b, with a harmonic mean of 6.04. Their density-of-states mass, that of one band with both spins which would hold as many carriers as all their valleys do, is 6.68 mₑ. Two bands of one spin meet at the edge. The other spin's edge lies about 1.38 eV lower.", "The remaining notes are on the crystal's structure and ground state.", "The magnetic order is undecided, since the lowest states are too close to rank with confidence.", "The gap depends on the order: in r²SCAN+U+rVV10 and on the same k-points, another state, with opposed spins and no net moment, has a gap that is 0.24 eV wider."], "on_the_method": {"known_error": "We have no test on magnets or on bands as narrow as its holes', whose masses depend strongly on the functional and the U, and whose real carriers often hop as small polarons."}}, "run_times": {"this_property": ["r²SCAN+U+rVV10 single point with band energies, 9 runs (54 atoms, 72 k-points, spin-polarised): from 42 s (bands at 1 k-point) to 3.6 min (bands at 197 k-points) on 16 vCPUs (AMD EPYC), summing to 20 min.", "BoltzTraP2, band interpolation and Boltzmann transport (54 atoms, 13 bands, 458 irreducible k-points): 18 s on 4 vCPUs (AMD EPYC).", "Together these used 5.4 vCPU-hours."]}}